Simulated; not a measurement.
{"formula": "Li2YNpTe4", "space_group": "P2/m", "property": "relaxed structure and formation energy", "method": {"name": "r²SCAN+rVV10", "program": "dft", "known_error": "On compounds of Pa to Cm in our tests, with or without rVV10, it missed over 50 measured formation enthalpies by 0.07 to 0.08 eV per atom and 147 volumes by 2.2% on average. Its competing phases and elements may have used any of our builds."}, "notes": ["A learned potential took the relaxation's first steps, and DFT finished it. No distortion of lower symmetry was looked for, except any that an order of spins or orbitals brings, so the crystal may be unstable against one.", "In our tests the cohesive energies of 22 transition metals missed by 0.4 eV per atom on average, and a compound carries its elements' errors in proportion.", "In our tests the cohesive energies of Th to Cm missed by up to 1 eV per atom.", "A label such as Li1 counts that element's sites, in the structure's order.", "The formation energy is relative to bcc Li, hcp Y (ferromagnetic in r²SCAN+rVV10, unlike the real metal; the moments lower that metal by about 40 meV per Y atom), α-Np and trigonal Te.", "Our list of phases has no other structure of this formula, so none was compared.", "A partly filled 5f shell has several states in r²SCAN, and a calculation can end in one that is up to 0.1 eV per atom above the lowest, with another gap and another ranking of the magnetic orders.", "The moments on neptunium are the spins alone, without the orbital moment, which opposes the spin and is usually as large or larger. The real moments on neptunium, and their order, may be quite different, or they may vanish.", "Neptunium has no stable isotope, so this crystal is radioactive.", "With moments on an open 5f shell, the gap in r²SCAN+rVV10 was typically one to two thirds of HSE06's in our tests, both without spin–orbit coupling, which may narrow them.", "r²SCAN+rVV10 can choose the wrong magnetic order, or give one to a crystal that really has none."], "caution": "Some of these results are doubtful; see the notes after them.", "structure": {"cell": {"a": 7.468, "b": 4.38, "c": 7.582, "beta": 109.77}, "sites": [["Li", "1a", 0, 0, 0], ["Li", "1f", 0, 0.5, 0.5], ["Y", "1e", 0.5, 0.5, 0], ["Np", "1g", 0.5, 0, 0.5], ["Te", "2m", 0.2433, 0, 0.7534], ["Te", "2n", 0.2405, 0.5, 0.2413]], "relaxed_in": "r²SCAN+rVV10", "before_relaxation": {"source": "a calculated one from the Alexandria database", "space_group": "P2/m", "cell": {"a": 7.486, "b": 4.368, "c": 7.588, "beta": 109.87}, "sites": [["Li", "1a", 0, 0, 0], ["Li", "1f", 0, 0.5, 0.5], ["Y", "1e", 0.5, 0.5, 0], ["Np", "1g", 0.5, 0, 0.5], ["Te", "2m", 0.2428, 0, 0.7509], ["Te", "2n", 0.2429, 0.5, 0.2445]]}}, "values": {"formation_energy_eV_per_atom": -1.409, "energy_above_hull_meV_per_atom": 11, "cohesive_energy_eV_per_atom": 4.22, "band_gap_eV": 0.64, "gap_is_direct": true, "least_direct_gap_eV": 0.64, "density_g_per_cm3": 6.05, "volume_Å3_per_atom": 29.18, "magnetic_order": "antiferromagnetic", "kind_of_order_is_decided_in_this_method": false, "net_moment_μB_per_formula_unit": 0.0, "dimensions_of_bonding": 3, "is_polar": false, "nearest_neighbours_Å": {"Li–Te": 3.02, "Y–Te": 3.08, "Np–Te": 3.13}, "neighbours": {"Li1": "6 Te at 3.02 Å [LiTe₆ octahedron]", "Li2": "6 Te (4 at 3.07 and 2 at 3.08 Å) [LiTe₆ octahedron]", "Y": "6 Te (2 at 3.08 and 4 at 3.09 Å) [YTe₆ octahedron]", "Np": "6 Te (4 at 3.13 and 2 at 3.14 Å) [NpTe₆ octahedron]", "Te1": "3 Li (1 at 3.02 and 2 at 3.07 Å), 2 Y at 3.09 Å and 1 Np at 3.14 Å", "Te2": "3 Li (2 at 3.02 and 1 at 3.08 Å), 1 Y at 3.08 Å and 2 Np at 3.13 Å"}, "lowest_mixture_of_other_formulas": [{"formula": "LiYTe2", "space_group": "R-3m", "share_of_atoms": 0.5, "formation_energy_eV_per_atom": -1.532, "structure_is_by_analogy": true}, {"formula": "Np2Te3", "space_group": "Pnma", "share_of_atoms": 0.312, "formation_energy_eV_per_atom": -1.386, "structure_is_by_analogy": true}, {"formula": "Li2Te", "space_group": "Fm-3m", "share_of_atoms": 0.188, "formation_energy_eV_per_atom": -1.178, "structure_is_from": "the Materials Project"}], "energy_above_that_mixture_meV_per_atom": 11}, "notes_on_the_results": {"notes": ["The hull is built from a list of measured and predicted phases of these elements, in the same method. Most of those were relaxed by a learned potential and then loosely by DFT, which in a few left the potential's cell as it was. Where a further search of such a phase's structure and magnetic order ended lower and lowers the hull, that result counts.", "Through its 6 Te, Li1 shares edges with 6 Li, 4 Y and 2 Np, and corners with 6 Np. Through its 6 Te, Li2 shares edges with 6 Li, 2 Y and 4 Np, and corners with 6 Y. Through its 6 Te, Y shares edges with 6 Li, 2 Y and 4 Np, and corners with 6 Li. Through its 6 Te, Np shares edges with 6 Li, 4 Y and 2 Np, and corners with 6 Li.", "Its gap is called direct or indirect in the zone of the magnetic cell, which is twice as large as the crystal's primitive cell and folds its bands. Spin–orbit coupling, which is left out, splits the 5f bands of neptunium, and may change the band gap markedly.", "Its bands and formation energy have no values with spin–orbit coupling, since the further runs for that didn't find the crystal's gap again, even without the coupling. In r²SCAN+rVV10 their gaps are 0.48 eV with it and 0.25 eV without it, on their own k-mesh.", "Its orders lie further apart than couplings of spins could put them, mostly by their fillings of the 5f orbitals, so the order is in doubt."]}, "run_times": {"relaxation_and_ground_state": ["The learned potential PET-OMat, first guess at the structure, which DFT may not use (8 atoms): 9 s on 4 vCPUs (AMD EPYC).", "r²SCAN+rVV10 single point, 6 runs (8 atoms, spin-polarised): from 21 s (60 k-points, light settings) to 83 s (48 k-points, light settings) on 4 vCPUs, summing to 3.7 min.", "r²SCAN+rVV10 single point, 10 runs (spin-polarised): from 10 s (16 atoms, 30 k-points, light settings) to 78 s (16 atoms, 100 k-points) on 16 vCPUs, summing to 6.1 min.", "r²SCAN+rVV10 relaxation, 3 runs (spin-polarised): from 85 s (16 atoms, 40 k-points, 2 steps) to 2.8 min (8 atoms, 168 k-points, 7 steps) on 16 vCPUs (Intel Xeon), summing to 6.5 min.", "r²SCAN+rVV10 single point with band energies, 3 runs (16 atoms, spin-polarised): from 56 s (30 k-points, bands at 11 k-points) to 2.1 min (100 k-points, bands at 102 k-points) on 16 vCPUs (Intel Xeon), summing to 4.8 min.", "r²SCAN+rVV10+SOC single point with band energies, 2 runs (16 atoms, 30 k-points): 7.5 min (bands at 11 k-points) and 37 min (with a search for the band edges over many further k-points) on 16 vCPUs (Intel Xeon).", "Together these used 17 vCPU-hours."]}}